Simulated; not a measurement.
{"formula": "Tm2Ni12P7", "space_group": "P-6", "property": "electric field gradients and quadrupole couplings", "method": {"name": "r²SCAN", "program": "our DFT code", "known_error": "In our tests on 74 crystals, 83 quadrupole couplings of various elements lay typically 10% from the measured ones, and within 25% four times in five, though small ones can be far off."}, "notes": ["The gradients are for atoms at rest. Vzz is the tensor's principal value of largest size. A coupling is the size of eQVzz/h, for the isotope's tabulated quadrupole moment Q (Stone, IAEA, INDC(NDS)-0833, 2021). A site's number counts its element's sites in the structure's order.", "The gradient at Ni1, Ni2, Ni3 and Ni4 is less sure than the known error says. In our repeats of gradients over 0.3 × 10²¹ V/m² that passed our other checks, our DFT code's and VASP's sizes differed by over a quarter at 17 of 48 sites of Ni and 12 of 44 of Ir, against 4% of all others.", "In our tests on five metals of lanthanides with 4f in the core, each relaxed in both codes, our DFT code's and VASP's gradients at atoms other than the lanthanide and Pt differed by up to a quarter, and small ones and their asymmetries by more.", "Any hyperfine field from the 4f moments of Tm is left out.", "The remaining notes are on the crystal's structure and ground state.", "Tm is calculated as trivalent, with its 4f electrons held in the core, so their moment and levels are left out. Its PAW file is pslibrary's, regenerated with an added f projector that was set by agreement with VASP."], "caution": "Some of these results are doubtful; see the notes after them.", "values": {"sites": {"Tm1": {"Vzz_1e21_V_per_m2": null}, "Tm2": {"Vzz_1e21_V_per_m2": null}, "Ni1": {"Vzz_1e21_V_per_m2": 2.64, "asymmetry": 0.38, "Vzz_axis": "at right angles to c (towards a neighbouring Ni)", "isotope": "61Ni", "quadrupole_coupling_size_MHz": 10.3, "highest_NQR_line_MHz": 5.3}, "Ni2": {"Vzz_1e21_V_per_m2": 1.46, "asymmetry": 0.51, "Vzz_axis": "at right angles to c", "isotope": "61Ni", "quadrupole_coupling_size_MHz": 5.7, "highest_NQR_line_MHz": 2.97}, "Ni3": {"Vzz_1e21_V_per_m2": 2.12, "asymmetry": 0.76, "Vzz_axis": "at right angles to c", "isotope": "61Ni", "quadrupole_coupling_size_MHz": 8.29, "highest_NQR_line_MHz": 4.53}, "Ni4": {"Vzz_1e21_V_per_m2": 1.04, "asymmetry": 0.21, "Vzz_axis": "along c", "isotope": "61Ni", "quadrupole_coupling_size_MHz": 4.06, "highest_NQR_line_MHz": 2.05}, "P1": {"Vzz_1e21_V_per_m2": 3.85, "asymmetry": 0.0}, "P2": {"Vzz_1e21_V_per_m2": -2.24, "asymmetry": 0.77}, "P3": {"Vzz_1e21_V_per_m2": 1.05, "asymmetry": 0.39}}}, "structure": {"cell": {"a": 8.953, "c": 3.641}, "sites": [["Tm", "1a", 0, 0, 0], ["Tm", "1d", "1/3", "2/3", 0.5], ["Ni", "3j", 0.1009, 0.3955, 0], ["Ni", "3j", 0.3919, 0.2109, 0], ["Ni", "3k", 0.0483, 0.7654, 0.5], ["Ni", "3k", 0.5448, 0.1173, 0.5], ["P", "1e", "2/3", "1/3", 0], ["P", "3j", 0.0752, 0.6286, 0], ["P", "3k", 0.2609, 0.0389, 0.5]], "relaxed_in": "r²SCAN", "starting_structure": "a calculated one from the Materials Project"}, "ground_state": {"method": "r²SCAN", "program": "our DFT code", "energy_above_hull_meV_per_atom": 0, "magnetic_order_without_4f_moments": "none"}, "notes_on_the_results": {"notes": ["In 10²¹ V/m², Vzz comes out as −2.61 (asymmetry 0.00) at Tm1 and −3.83 (asymmetry 0.00) at Tm2. That isn't given as a value, since the 4f electrons are frozen as a round shell, which leaves out their own gradient.", "By Löwdin's projections, Ni1's d orbitals hold 8.90 electrons, and dxy + dx²−y² − (dxz + dyz)/2 − dz² is +0.10, with z along the axis of Vzz; Ni2's d orbitals hold 8.90 electrons, and dxy + dx²−y² − (dxz + dyz)/2 − dz² is +0.07, with z along the axis of Vzz; Ni3's d orbitals hold 8.90 electrons, and dxy + dx²−y² − (dxz + dyz)/2 − dz² is +0.06, with z along the axis of Vzz. These counts move charge from anions to cations, so they compare only between sites with like neighbours, and to about 0.03 electron. A positive imbalance makes Vzz more positive, but uneven p orbitals, which aren't counted, often outweigh it.", "At P1, P2 and P3, a coarser mesh of k-points may change the gradient by up to a quarter, or by 0.04 × 10²¹ V/m² where it is small."]}, "run_times": {"this_property": ["Our DFT code, r²SCAN single point with electric field gradients, 2 runs (21 atoms): 51 s (504 k-points) and 53 s (882 k-points) on 16 vCPUs (AMD EPYC).", "Our DFT code, r²SCAN single point (21 atoms, 504 k-points): 60 s on 16 vCPUs (AMD EPYC).", "Together these used 44 vCPU-minutes."]}}